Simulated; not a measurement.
{"formula": "ZnGaAlTe3Se", "space_group": "P1", "property": "band gap", "method": {"name": "HSE06, without phonons or spin–orbit coupling, but for the values that name the coupling", "program": "dft", "known_error": "In our tests on 150 semiconductors to which it gave 1 to 4 eV, HSE06 missed the measured gap by 0.3 eV on average, and was up to about 1 eV too narrow in ionic ones."}, "notes": ["The change that spin–orbit coupling makes to the gap is from HSE06 made self-consistent with it.", "In our tests on 16 gaps under 4 eV, HSE06 with the coupling was 0.2 eV narrower than measured on average, and it can be 1 eV narrower in an ionic crystal.", "Coordinates of k are in the reciprocal axes of the conventional cell."], "structure": {"cell": {"a": 5.88, "b": 5.888, "c": 7.097, "alpha": 114.34, "beta": 113.47, "gamma": 90.9}, "sites": [["Zn", "1a", 0, 0, 0], ["Ga", "1a", 0.7545, 0.2795, 0.5137], ["Al", "1a", 0.5208, 0.5218, 0.9972], ["Te", "1a", 0.1401, 0.1224, 0.7361], ["Te", "1a", 0.3795, 0.8783, 0.2717], ["Te", "1a", 0.9107, 0.4169, 0.2707], ["Se", "1a", 0.6247, 0.6392, 0.7482]], "relaxed_in": "r²SCAN+rVV10", "starting_structure": "a calculated one from the Open Quantum Materials Database"}, "values": {"band_gap_eV": 2.14, "gap_type": "indirect", "valence_top_at": "Γ", "conduction_bottom_at": "zone-boundary point k = (0, 0, 0.5)", "least_direct_gap_eV": 2.45, "least_direct_gap_at": "Γ", "band_gap_with_spin_orbit_eV": 1.9, "least_direct_gap_with_spin_orbit_eV": 2.2}, "ground_state": {"method": "r²SCAN+rVV10", "program": "dft", "energy_above_hull_meV_per_atom": 27, "band_gap_eV": 1.68, "band_gap_with_spin_orbit_eV": 1.47, "magnetic_order": "none"}, "run_times": {"this_property": ["HSE06 single point with band energies, 2 runs (7 atoms, bands at 2 k-points): 19 s (3×3×3 k-mesh) and 31 s (4×4×4 k-mesh) on 16 vCPUs (AMD EPYC).", "HSE06+SOC single point with band energies (7 atoms, 3×3×3 k-mesh, bands at 2 k-points): 2.1 min on 16 vCPUs (AMD EPYC).", "Together these used 46 vCPU-minutes."]}}